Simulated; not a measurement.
{"material": "amorphous SiO₂/largely crystalline HfO₂ with an oxide layer of 75% Lu and 25% Gd", "family": "dipole layers between amorphous silica and largely crystalline hafnia", "design": {"dopant": "Lu", "codopant": "Gd", "share": 25}, "added_cations_1e14_per_cm2": {"Gd": 1.81, "Lu": 5.44}, "method": "Learned potentials made this structure. NEP89 quenched the two films, and PET-MAD relaxed them, and then, with every mass set to 25 u, melted the middle of the stack at 5000 K, held it at 3200 K for 4.5 ps, cooled it to 1400 K in 9 ps and then to 100 K, and relaxed it. r²SCAN in VASP at 420 eV (PAW, Γ point, dipole correction) then relaxed it for up to 12 steps, towards 0.12 eV/Å. Atoms tagged 0 stayed where the potentials put them, and those tagged 2 moved as one body. A threshold shift is the vacuum step of a blank, which is the same stack with a layer of HfO₂, less this stack's. The learned potential is poor for open 4f shells, so it melted Y in place of Gd, and only the DFT relaxation tells the two apart. There Gd is trivalent, with its 4f electrons held in the core, so their levels are left out of the gap. Our DFT code has no PAW file of Eu, Gd or Yb with 4f in the core, so VASP calculated these cells. The undoped ones are our DFT code's.", "check_against_measurements": "This method missed its check: for six elements, differences between mean shifts were 0.32 V off, where 0.25 was allowed and predicting no change gives 0.44. That supports a large change's direction, and not its size. The other quantities are unchecked. Measured with Gd alone, in other stacks: about −0.35 V from a cap of unknown dose, though +0.11 V without the gate's silicon overlayer (Caraveo-Frescas et al., Applied Physics Letters, 2012). No measured shift was compared for Lu.", "limits": "There is no silicon channel, gate metal or fixed charge, and the layer was put at the interface by hand. The potentials have no explicit long-range electrostatics. PET-MAD's energies favour large dipoles more than r²SCAN's do, so it probably exaggerates differences between layers. The slab's free faces can set its gap. The melt's height is fixed by an assumed volume for each oxide, which the added thickness mostly repeats.", "note": "This is one small glass. Its step scatters from glass to glass by 0.6 to 1.2 V, depending on the layer, so only the mean of many is a prediction. A state's shares are of its weight inside VASP's PAW spheres, and another division would give other shares.", "zero_of_the_shifts": "The blank only adds HfO₂ to HfO₂, which should shift nothing, yet its vacuum step lies 0.26 ± 0.05 V from that of the stack with no layer, for an unknown cause. So the zero of these shifts is unsure by about that much, and those from the blank were mostly more negative than the measured ones.", "threshold_shift_of_all_cells_V": {"mean": -0.373, "standard_error": 0.072, "cells": 128, "mean_from_the_stack_with_no_layer": -0.108}, "r2SCAN": {"vacuum_step_hafnia_less_silica_eV": 0.224, "slab_gap_eV": 3.351, "highest_filled_state_shares": {"O": 0.95, "Si": 0.0, "Hf": 0.05, "Gd": 0.0, "Lu": 0.0}, "lowest_empty_state_shares": {"O": 0.34, "Si": 0.08, "Hf": 0.14, "Gd": 0.11, "Lu": 0.33}, "threshold_shift_V": -2.223, "largest_force_left_eV_per_angstrom": 0.282, "dopants": {"Gd": {"effective_coordination_number": 4.97, "oxygen_bond_angstrom": 2.267, "share_of_its_oxygens_on_Si": 0.55, "share_of_its_oxygens_on_Hf": 0.27}, "Lu": {"effective_coordination_number": 4.78, "oxygen_bond_angstrom": 2.156, "share_of_its_oxygens_on_Si": 0.22, "share_of_its_oxygens_on_Hf": 0.7}}, "Si_O_Si_bridges": 45, "oxygens_on_one_Si": 6, "O_O_bonds": 0}, "HSE06_on_that_structure": {"slab_gap_eV": 4.345}, "structure_from_the_learned_potentials": {"cell_angstrom": [10.5, 10.5, 29.0], "elements": "O O O O Si O O Si O O O Si O O Si O O Si O O O O O O O O O O Si O Si O Si O O Si O Si O O O O Si O Si O O Si O O Si Si Si O O Si O O O O O Si Si O Si Si O Si Si Si O O O O O O O O O O O Hf Hf O Hf Hf O O O O O O O O O O O O O Hf O Hf O Hf O O O Hf O O O O Hf O O O O O Hf O Hf O Hf Hf Hf Hf Hf Hf Hf Hf O O O Hf Hf O O Hf O O O Hf O Hf O O O O O Gd O O O O Lu O Lu O Gd O Lu Lu Lu Lu", "tags": "10111101010011110011001101001001100010001001010101010111000000010100100111211111222121211122212122222212121112221111221211211111212212222222111211111111111111111111", "positions_angstrom": [[1.175, 1.997, 9.807], [8.316, 8.392, 5.406], [4.144, 3.627, 11.699], [0.922, 9.845, 13.015], [1.176, 2.712, 11.262], [4.662, 6.581, 17.613], [6.318, 6.711, 5.228], [3.961, 2.06, 11.588], [1.421, 1.264, 5.482], [6.297, 0.157, 10.42], [6.534, 1.057, 5.907], [5.37, 5.598, 5.919], [4.017, 9.455, 10.137], [4.32, 5.263, 9.641], [8.884, 7.506, 10.845], [9.195, 3.658, 9.956], [9.181, 1.003, 5.548], [1.27, 0.757, 8.779], [7.174, 10.408, 13.075], [7.623, 2.082, 11.615], [0.269, 9.429, 5.682], [5.67, 9.144, 5.714], [7.789, 7.031, 11.999], [3.034, 7.463, 8.894], [2.613, 5.385, 7.523], [6.244, 5.06, 11.392], [7.86, 4.992, 8.084], [8.038, 2.604, 7.264], [4.627, 5.112, 11.227], [3.978, 0.631, 5.682], [2.709, 4.539, 6.138], [9.278, 6.244, 9.943], [2.619, 8.662, 9.916], [3.137, 3.019, 6.436], [5.168, 0.045, 7.98], [8.206, 8.943, 8.307], [1.469, 9.774, 9.461], [0.126, 0.5, 6.065], [1.202, 4.577, 5.546], [2.591, 0.856, 7.852], [2.379, 1.846, 12.148], [9.595, 8.329, 7.728], [6.825, 8.054, 5.989], [3.907, 6.108, 12.22], [2.78, 1.459, 6.351], [4.131, 1.537, 10.062], [8.992, 4.563, 5.744], [7.308, 5.5, 12.518], [10.44, 6.802, 5.754], [5.129, 1.337, 12.468], [10.389, 5.257, 6.227], [0.982, 8.349, 12.506], [3.793, 6.082, 8.363], [10.062, 8.021, 11.778], [8.525, 4.414, 12.42], [6.608, 0.822, 11.871], [3.939, 5.173, 5.251], [8.042, 10.459, 7.741], [7.034, 8.044, 7.618], [0.086, 0.824, 7.678], [4.993, 6.322, 7.32], [9.786, 8.22, 6.113], [7.77, 4.099, 6.734], [8.267, 8.695, 9.912], [9.235, 4.966, 8.953], [4.9, 0.167, 9.567], [6.305, 4.276, 6.076], [5.329, 0.082, 6.357], [8.856, 3.131, 11.471], [7.97, 1.132, 6.629], [10.423, 5.112, 7.861], [2.091, 8.088, 11.33], [5.125, 4.107, 17.209], [9.812, 3.86, 20.105], [5.776, 7.095, 23.718], [3.329, 1.795, 17.747], [4.247, 3.452, 20.097], [2.389, 7.676, 16.72], [4.42, 0.351, 19.977], [8.962, 7.577, 15.331], [8.539, 1.844, 21.956], [1.819, 8.841, 23.344], [4.405, 0.092, 22.245], [7.416, 1.685, 18.961], [9.653, 3.594, 22.245], [6.865, 3.071, 17.514], [5.817, 5.339, 21.762], [4.398, 6.986, 20.061], [10.131, 8.523, 17.692], [5.217, 7.904, 14.877], [8.218, 7.09, 23.77], [2.967, 0.092, 23.769], [3.29, 5.342, 21.957], [2.045, 0.013, 15.578], [0.526, 7.094, 23.716], [9.592, 1.643, 14.671], [5.776, 3.591, 23.72], [0.569, 8.84, 21.759], [2.967, 3.591, 23.772], [1.818, 5.341, 23.344], [8.218, 0.091, 23.769], [7.071, 8.841, 23.346], [7.468, 9.638, 15.741], [1.819, 1.84, 23.344], [1.19, 2.085, 19.12], [0.567, 5.342, 21.758], [1.766, 7.342, 19.622], [1.089, 5.478, 19.655], [8.887, 3.646, 17.802], [3.29, 1.843, 21.956], [8.541, 8.841, 21.955], [8.538, 5.343, 21.954], [4.903, 5.235, 19.189], [7.71, 3.136, 15.666], [7.178, 9.297, 18.595], [1.348, 2.547, 15.984], [8.218, 3.593, 23.772], [5.817, 1.834, 21.762], [3.115, 1.868, 19.741], [0.566, 1.833, 21.76], [1.46, 0.87, 17.349], [4.438, 9.446, 17.533], [7.07, 1.84, 23.346], [3.421, 7.961, 18.503], [9.832, 3.24, 15.958], [8.649, 5.419, 18.978], [9.507, 1.941, 19.259], [8.241, 8.415, 17.15], [4.404, 3.593, 22.248], [5.879, 0.176, 18.47], [2.967, 7.091, 23.77], [5.818, 8.84, 21.762], [9.797, 0.063, 20.058], [9.655, 0.093, 22.243], [7.07, 5.342, 23.347], [3.29, 8.842, 21.955], [0.527, 3.594, 23.714], [4.405, 7.094, 22.246], [5.777, 0.093, 23.718], [0.526, 0.092, 23.716], [0.058, 5.609, 17.978], [0.296, 8.836, 19.569], [9.958, 1.304, 17.382], [9.655, 7.092, 22.243], [1.868, 9.833, 18.719], [6.813, 4.555, 19.152], [1.427, 4.245, 11.521], [1.296, 7.32, 13.752], [6.1, 1.309, 16.777], [7.263, 8.206, 14.061], [3.425, 4.926, 15.064], [7.782, 6.548, 17.626], [0.194, 4.856, 15.174], [9.709, 6.933, 20.072], [7.524, 1.056, 14.999], [10.23, 2.332, 11.966], [0.344, 6.847, 16.01], [2.704, 4.852, 18.659], [2.196, 5.366, 13.281], [6.774, 5.816, 13.99], [1.016, 1.072, 14.031], [2.975, 3.78, 16.808], [5.229, 5.88, 15.612], [3.582, 9.002, 15.654]]}, "structure_after_r2SCAN": {"cell_angstrom": [10.5, 10.5, 29.0], "elements": "O O O O Si O O Si O O O Si O O Si O O Si O O O O O O O O O O Si O Si O Si O O Si O Si O O O O Si O Si O O Si O O Si Si Si O O Si O O O O O Si Si O Si Si O Si Si Si O O O O O O O O O O O Hf Hf O Hf Hf O O O O O O O O O O O O O Hf O Hf O Hf O O O Hf O O O O Hf O O O O O Hf O Hf O Hf Hf Hf Hf Hf Hf Hf Hf O O O Hf Hf O O Hf O O O Hf O Hf O O O O O Gd O O O O Lu O Lu O Gd O Lu Lu Lu Lu", "tags": "10111101010011110011001101001001100010001001010101010111000000010100100111211111222121211122212122222212121112221111221211211111212212222222111211111111111111111111", "positions_angstrom": [[1.175, 2.025, 9.742], [8.316, 8.392, 5.406], [4.177, 3.71, 11.718], [0.969, 10.028, 12.708], [1.221, 2.814, 11.145], [4.747, 6.757, 17.281], [6.318, 6.711, 5.228], [3.994, 2.155, 11.534], [1.421, 1.264, 5.482], [6.312, 0.222, 10.335], [6.534, 1.057, 5.907], [5.37, 5.598, 5.919], [3.982, 9.537, 10.146], [4.337, 5.228, 9.596], [8.902, 7.525, 10.799], [9.216, 3.655, 9.912], [9.181, 1.003, 5.548], [1.27, 0.757, 8.779], [7.238, 10.477, 12.925], [7.657, 2.153, 11.552], [0.269, 9.429, 5.682], [5.67, 9.144, 5.714], [7.776, 7.034, 11.878], [3.093, 7.491, 8.872], [2.613, 5.385, 7.523], [6.309, 5.028, 11.298], [7.86, 4.992, 8.084], [8.038, 2.604, 7.264], [4.692, 5.158, 11.177], [3.978, 0.631, 5.682], [2.709, 4.539, 6.138], [9.322, 6.268, 9.906], [2.628, 8.677, 9.882], [3.137, 3.019, 6.436], [5.168, 0.045, 7.98], [8.206, 8.943, 8.307], [1.459, 9.77, 9.435], [0.126, 0.5, 6.065], [1.202, 4.577, 5.546], [2.591, 0.856, 7.852], [2.409, 1.966, 12.052], [9.595, 8.329, 7.728], [6.825, 8.054, 5.989], [4.004, 6.226, 12.106], [2.78, 1.459, 6.351], [4.155, 1.633, 10.002], [8.992, 4.563, 5.744], [7.344, 5.519, 12.434], [10.44, 6.802, 5.754], [5.161, 1.396, 12.384], [10.389, 5.257, 6.227], [0.978, 8.487, 12.401], [3.793, 6.082, 8.363], [10.041, 8.07, 11.759], [8.597, 4.474, 12.36], [6.636, 0.899, 11.77], [3.939, 5.173, 5.251], [8.042, 10.459, 7.741], [7.034, 8.044, 7.618], [0.086, 0.824, 7.678], [4.993, 6.322, 7.32], [9.786, 8.22, 6.113], [7.77, 4.099, 6.734], [8.269, 8.726, 9.901], [9.235, 4.966, 8.953], [4.882, 0.227, 9.547], [6.305, 4.276, 6.076], [5.329, 0.082, 6.357], [8.907, 3.173, 11.441], [7.97, 1.132, 6.629], [10.423, 5.112, 7.861], [2.06, 8.042, 11.249], [5.18, 4.269, 16.857], [9.927, 4.038, 19.727], [5.923, 7.291, 23.306], [3.397, 1.934, 17.401], [4.333, 3.622, 19.699], [2.453, 7.826, 16.429], [4.518, 0.542, 19.589], [9.027, 7.72, 15.106], [8.685, 2.039, 21.544], [1.965, 9.036, 22.933], [4.552, 0.288, 21.833], [7.513, 1.853, 18.577], [9.799, 3.789, 21.833], [6.938, 3.255, 17.181], [5.964, 5.534, 21.35], [4.514, 7.161, 19.692], [10.229, 8.727, 17.36], [5.212, 8.019, 14.573], [8.365, 7.285, 23.359], [3.113, 0.287, 23.357], [3.436, 5.538, 21.545], [2.073, 0.132, 15.288], [0.672, 7.289, 23.305], [9.64, 1.756, 14.423], [5.923, 3.787, 23.308], [0.715, 9.035, 21.348], [3.113, 3.787, 23.36], [1.965, 5.537, 22.932], [8.364, 0.286, 23.357], [7.217, 9.036, 22.934], [7.52, 9.787, 15.527], [1.966, 2.035, 22.933], [1.275, 2.292, 18.729], [0.714, 5.538, 21.346], [1.875, 7.516, 19.243], [1.186, 5.664, 19.272], [8.958, 3.838, 17.464], [3.436, 2.038, 21.544], [8.687, 9.036, 21.544], [8.685, 5.538, 21.543], [4.99, 5.408, 18.831], [7.803, 3.281, 15.348], [7.235, 9.482, 18.313], [1.416, 2.686, 15.629], [8.364, 3.789, 23.36], [5.963, 2.029, 21.351], [3.184, 2.042, 19.396], [0.713, 2.028, 21.349], [1.534, 1.028, 17.04], [4.514, 9.612, 17.152], [7.216, 2.035, 22.935], [3.531, 8.137, 18.172], [9.892, 3.395, 15.659], [8.728, 5.572, 18.678], [9.58, 2.116, 18.908], [8.32, 8.571, 16.925], [4.55, 3.788, 21.837], [5.939, 0.343, 18.094], [3.113, 7.287, 23.358], [5.964, 9.035, 21.35], [9.926, 0.253, 19.663], [9.802, 0.288, 21.831], [7.216, 5.537, 22.935], [3.436, 9.037, 21.543], [0.673, 3.789, 23.302], [4.551, 7.289, 21.834], [5.923, 0.288, 23.306], [0.672, 0.287, 23.305], [0.128, 5.769, 17.621], [0.435, 9.016, 19.22], [10.029, 1.5, 17.042], [9.802, 7.288, 21.831], [1.98, 10.03, 18.396], [6.892, 4.708, 18.785], [1.461, 4.358, 11.274], [1.343, 7.538, 13.681], [6.163, 1.504, 16.431], [7.288, 8.32, 13.869], [3.427, 5.039, 14.794], [7.858, 6.722, 17.372], [0.283, 5.015, 14.862], [9.836, 7.118, 19.688], [7.615, 1.188, 14.782], [10.308, 2.426, 11.907], [0.4, 7.018, 15.788], [2.794, 5.042, 18.286], [2.153, 5.514, 13.096], [6.809, 5.857, 13.888], [1.043, 1.22, 13.819], [3.036, 3.888, 16.51], [5.189, 6.016, 15.327], [3.586, 9.123, 15.318]]}, "run_times": ["melt and quench of 2 cells with the learned potential PET-MAD, 64 runs (164 atoms): 4,223 to 5,994 s each on 4 vCPUs (AMD EPYC).", "r²SCAN relaxation in VASP, 128 runs (164 atoms): 2,207 to 19,687 s each on 16 vCPUs (AMD EPYC, Intel Xeon).", "HSE06 single point in VASP, 4 runs (164 atoms): 1,446 to 2,193 s each on 16 vCPUs (AMD EPYC)."]}